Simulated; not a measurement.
{"title": "SnH₃* → SnH* + H₂(g), at two bonded surface atoms (Ge–SnH₃ and Ge–H) on otherwise H-covered Ge(110)", "sort": "elimination from an adsorbed fragment", "process": "epitaxy on Ge from the vapour, or its doping, pretreatment or contamination", "equation": "SnH₃* → SnH* + H₂(g)", "surface": "H-covered Ge(110): unreconstructed. Each dangling bond bears H, except at the reacting site. The site is two bonded surface atoms (Ge and Ge), of which the first bears SnH₃ and the second H. In the equation, * marks a group on the surface.", "series": [{"series": "elimination from an adsorbed fragment, as the reaction changes (crystal: Ge; face: (110); cover of the other sites: H; site: two bonded surface atoms)", "what_changes": "the reaction", "here": "SnH₃* → SnH* + H₂(g), at two bonded surface atoms (Ge–SnH₃ and Ge–H)"}, {"series": "elimination from an adsorbed fragment, as the crystal changes (reaction: SnH₃* → SnH* + H₂(g); face: (110); cover of the other sites: H; site: two bonded surface atoms)", "what_changes": "the crystal", "here": "Ge, at two bonded surface atoms (Ge–SnH₃ and Ge–H)"}, {"series": "elimination from an adsorbed fragment, as the face changes (reaction: SnH₃* → SnH* + H₂(g); crystal: Ge; cover of the other sites: H)", "what_changes": "the face", "here": "(110), at two bonded surface atoms (Ge–SnH₃ and Ge–H)"}], "method": {"slab": "The slab has 5 atomic layers, and was built at the bulk's r²SCAN+rVV10 lattice constants. Its lowest layer is held, as is the underside's ending of H. The top's reconstruction and cover were chosen, and weren't tested against others. For this record DFT relaxed all but the 24 held atoms of the slab's 87 (SnGe₆₀H₂₆), in a periodic cell of 12.00 by 11.31 Å at 90° (1.36 nm²) that is 25 Å high.", "dft": "Plane-wave PAW DFT in our DFT code, with a cutoff of 510 eV (around which the plane waves fade out), a 2×2 mesh of k-points shifted from Γ by 0.5 and 0.5 of a step, Gaussian smearing of 0.02 eV and a dipole correction. Each gas is one molecule in a box, at the same cutoff. Structures were converged on r²SCAN+rVV10's own forces, to 0.03 eV/Å unless a doubt says otherwise, by our optimiser, in which a learned potential only chooses the next point. Each energy is then a single point with a search for lower electronic states, magnetic ones included. The values in HSE06-D3(BJ), rev-vdW-DF2, RPBE and ωB97M-V are such single points on r²SCAN+rVV10's structures, and not those methods' own minima or saddles. RPBE has no dispersion term, so can put a state that dispersion binds, as it does a large adsorbed molecule, far too high.", "search": "Paths were searched with the potential PET-MAD (PET-MAD-S 1.6, learned from r²SCAN without spin), with D3(BJ) added. From 3 choices of reacting atoms it relaxed 136 poses with the bonds half made, tried to climb from 23 of them to saddles, and drove the bonds from 10 other starts, and found 22 paths, repeats included. 6 of the lowest paths were then tried in DFT. The record gives one that runs downhill from the gas if there is one, and otherwise the lowest, preferring those without side reactions. Each saddle has a negative curvature in DFT, and was followed down on both sides. A lower path, or another reaction altogether, may exist.", "clusters": "A value “on a cluster” is the slab's in ωB97M-V, plus the named method's less ωB97M-V's on H16Ge6Sn, which is cut from each structure around the reacting atoms, with H on its 10 cut bonds. A gas is its own cluster. Those runs are our DFT code's, all-electron and scalar-relativistic, with the functionals in x2c-TZVPPall with added diffuse functions, and with no counterpoise correction. CCSD(T) is on restricted Hartree–Fock orbitals, with a frozen core and frozen natural orbitals, in x2c-TZVPPall, and MP2 adds the step to x2c-QZVPPall with diffuse functions, without extrapolating. Whatever the cluster leaves out, such as most of a molecule's binding by dispersion, stays the hybrid's. As a test of the cut, the change from r²SCAN+rVV10 to ωB97M-V in the barrier differs by 0.01 eV between cluster and slab, or 1% of that value.", "zero_point_terms": "They are harmonic, from the vibrations of 5 atoms at and around the reacting bonds, with all the others held. Each is for r²SCAN+rVV10's own states, and needn't suit a method whose value is between others.", "warnings": "The optimiser's points go through the program's interface for dynamics, which can warn of a trajectory's energy whenever the search jumps to an unrelated structure. A real change of electronic state at a given structure shows against its single point, and is then listed as a doubt."}, "known_errors": ["This sort of step hasn't been checked against measurements. Where 17 of our saddles' energies from the gas were set against experiments, mostly for small molecules on silicon and metals, r²SCAN+rVV10 was off by 0.38 eV on average (70% of their mean size), and too low in 16. On the same structures the error was 0.30 eV (55%) in rev-vdW-DF2, 0.28 eV (51%) in RPBE.", "In 94 random steps of this kind, a second search with two to four times the tries found a path more than 0.1 eV lower, or one with no barrier, in 6, where barriers averaged 1.0 eV. Six slower ones hadn't ended, and neither search can find a mechanism that wasn't among its routes.", "On our structures, mostly of non-metals, VASP's single points repeated 133 of r²SCAN+rVV10's barriers to 0.008 eV on average (1% of their mean size), and 159 reaction energies to 0.012 eV (1%). A finer k-mesh moved such values by under 0.01 eV on average (under 1%), and by 0.17 eV at most.", "Energies are electronic ones, extrapolated to no smearing, with no zero-point, thermal or entropy terms and no spin–orbit coupling. They hold for this slab and coverage, and the slab's size wasn't varied for this case."], "doubts": ["Some of these results are doubtful; see the notes after them."], "reacting_bonds": {"site_and_mechanism": "the group's H leaves with one of its own H atoms", "bonds_to_form": ["H87–H85"], "bonds_to_break": ["Sn84–H87", "Sn84–H85"]}, "outcome": "One saddle was found on the path.", "values": [{"quantity": "barrier", "definition": "The energy of the saddle less that of the surface before the step. The path itself starts 0.92 eV above the latter, and no barrier between those two was calculated.", "eV": {"r²SCAN+rVV10": 1.46, "CCSD(T) on a cluster": 1.61, "HSE06-D3(BJ)": 1.51, "rev-vdW-DF2": 1.28, "RPBE": 1.36, "ωB97M-V": 1.68}, "agreement": "The slab's 4 methods with dispersion span 0.40 eV, or 27% of r²SCAN+rVV10's value.", "zero_point_term_to_add_eV": {"r²SCAN+rVV10": -0.08}}, {"quantity": "reverse barrier", "definition": "The energy of the saddle less that of the path's end.", "eV": {"r²SCAN+rVV10": 1.06, "CCSD(T) on a cluster": 1.12, "HSE06-D3(BJ)": 1.11, "rev-vdW-DF2": 1.15, "RPBE": 1.19, "ωB97M-V": 1.09}, "agreement": "The slab's 4 methods with dispersion span 0.09 eV, or 8% of r²SCAN+rVV10's value.", "zero_point_term_to_add_eV": {"r²SCAN+rVV10": -0.04}}, {"quantity": "reaction energy", "definition": "The energy of the products apart less that of the surface before the step. It's negative where the step releases energy. The surface after was relaxed from this path's end, and may not be in its lowest form.", "eV": {"r²SCAN+rVV10": 0.48, "CCSD(T) on a cluster": 0.58, "HSE06-D3(BJ)": 0.5, "rev-vdW-DF2": 0.18, "RPBE": 0.13, "ωB97M-V": 0.71}, "agreement": "The slab's 4 methods with dispersion agree on the sign, and span 0.53 eV, or 110% of r²SCAN+rVV10's value. RPBE, without dispersion, has the same sign as r²SCAN+rVV10.", "zero_point_term_to_add_eV": {"r²SCAN+rVV10": -0.11}}, {"quantity": "reaction energy before anything leaves", "definition": "The energy of the path's end less that of the surface before the step.", "eV": {"r²SCAN+rVV10": 0.4, "CCSD(T) on a cluster": 0.48, "HSE06-D3(BJ)": 0.4, "rev-vdW-DF2": 0.13, "RPBE": 0.17, "ωB97M-V": 0.59}, "agreement": "The slab's 4 methods with dispersion agree on the sign, and span 0.46 eV, or 115% of r²SCAN+rVV10's value. RPBE, without dispersion, has the same sign as r²SCAN+rVV10.", "zero_point_term_to_add_eV": {"r²SCAN+rVV10": -0.05}}, {"quantity": "desorption energy of what leaves", "definition": "The energy of the products apart less that of the path's end. It includes the surface's relaxation afterwards, and no barrier to it was searched for.", "eV": {"r²SCAN+rVV10": 0.07, "CCSD(T) on a cluster": 0.1, "HSE06-D3(BJ)": 0.11, "rev-vdW-DF2": 0.05, "RPBE": -0.04, "ωB97M-V": 0.12}, "agreement": "The slab's 4 methods with dispersion agree on the sign, and span 0.07 eV. RPBE, without dispersion, has the opposite sign to r²SCAN+rVV10.", "zero_point_term_to_add_eV": {"r²SCAN+rVV10": -0.06}}], "rate_constants": {"about": "log₁₀ of rates in s⁻¹ over one saddle at one site, by harmonic transition-state theory. Each takes its method's energies, and r²SCAN+rVV10's quantum vibrations of the atoms that the zero-point terms cover, with those under 50 cm⁻¹ raised to that. The spread is that of the methods with dispersion. It isn't the whole error, since tunnelling, other paths, anharmonic motion and the other atoms' entropy are left out. None is given where a barrier is too low for the theory, or from a molecule that the method binds by under 3kT. They haven't been checked against measurements, and aren't rates of growth or etching.", "tables": [{"of": "From the surface before the step over the saddle.", "rates": [{"celsius": 300, "log10_per_second": {"r²SCAN+rVV10": 0.8, "CCSD(T) on a cluster": -0.5, "HSE06-D3(BJ)": 0.4, "rev-vdW-DF2": 2.4, "RPBE": 1.7, "ωB97M-V": -1.2}, "spread_in_decades": 3.6}, {"celsius": 400, "log10_per_second": {"r²SCAN+rVV10": 2.6, "CCSD(T) on a cluster": 1.5, "HSE06-D3(BJ)": 2.3, "rev-vdW-DF2": 4.0, "RPBE": 3.4, "ωB97M-V": 1.0}, "spread_in_decades": 3.0}, {"celsius": 500, "log10_per_second": {"r²SCAN+rVV10": 4.0, "CCSD(T) on a cluster": 3.0, "HSE06-D3(BJ)": 3.7, "rev-vdW-DF2": 5.2, "RPBE": 4.7, "ωB97M-V": 2.5}, "spread_in_decades": 2.7}]}]}, "states": {"about": "All of these are r²SCAN+rVV10's, unless a key names another method. An atom's number is its place in the cell, and a bonded neighbour is any atom within about 1.3 times the sum of the covalent radii, which at a saddle can be a mere contact. Energies count from the surface before the step, with any arriving gas far away. An imaginary wavenumber is from DFT's curvature along a direction that the optimiser's model gave, so its size is a lower limit. Stiff vibrations are the harmonic ones above 1300 cm⁻¹, of the atoms around the reacting bonds alone. Bader's charges are left out where their basins were doubtful, and on a slab with covalent bonds between like atoms, where their signs can mislead. Löwdin's are on another scale, and are too positive by the electrons that their orbitals miss, as their mean shows. A slab's gap and edges are those of the whole thin slab at its k-points, surface states and underside included, so they aren't the material's own. Those points omit Γ, so they can overstate even the slab's gap, and serve only to compare states. Where a molecule has no bound empty level, its LUMO is a state of its box. The dipole is the whole cell's, and is positive where its positive end is on top.", "in_order": [{"state": "the surface before the step", "is": "a minimum", "energy_eV": 0.0, "lengths_Å": {"H87–H85": 2.77, "Sn84–H87": 1.72, "Sn84–H85": 1.71}, "stiff_vibrations_per_cm": [1892, 1901, 1924], "bonded_neighbours_Å": {"Sn84": "H85 1.71, H86 1.72, H87 1.72, Ge8 2.62", "H85": "Sn84 1.71", "H87": "Sn84 1.72"}, "loewdin_charges_e": {"Sn84": 0.49, "H85": -0.1, "H87": -0.09, "mean of all atoms": 0.03}, "gap_eV": {"r²SCAN+rVV10": 2.11, "HSE06-D3(BJ)": 2.46}, "band_edges_from_the_vacuum_eV": {"r²SCAN+rVV10": {"highest_filled": -5.01, "lowest_empty": -2.9}, "HSE06-D3(BJ)": {"highest_filled": -5.18, "lowest_empty": -2.72}}, "dipole_e_Å": -0.03}, {"state": "the path's start", "is": "a minimum", "energy_eV": 0.92, "lengths_Å": {"H87–H85": 2.61, "Sn84–H87": 1.98, "Sn84–H85": 1.78}, "other_bonds_since_the_reactants": "Ge8–H87 formed, and Ge8–Sn84 parted"}, {"state": "the saddle", "is": "a saddle", "energy_eV": 1.46, "lengths_Å": {"H87–H85": 1.31, "Sn84–H87": 1.98, "Sn84–H85": 1.85}, "angles_deg": {"Sn84–H87–H85": 65, "Sn84–H85–H87": 76}, "imaginary_wavenumber_per_cm": 968, "stiff_vibrations_per_cm": [1526, 1733], "bonded_neighbours_Å": {"Sn84": "H86 1.77, H85 1.85, H87 1.98, Ge8 2.97", "H85": "Sn84 1.85", "H87": "Ge8 1.78, Sn84 1.98"}, "loewdin_charges_e": {"Sn84": 0.24, "H85": -0.08, "H87": 0.07, "mean of all atoms": 0.03}, "gap_eV": {"r²SCAN+rVV10": 2.05, "HSE06-D3(BJ)": 2.41}, "dipole_e_Å": -0.02, "other_bonds_since_the_reactants": "Ge8–H87 formed"}, {"state": "the path's end", "is": "a minimum", "energy_eV": 0.4, "lengths_Å": {"H87–H85": 0.75, "Sn84–H87": 2.92, "Sn84–H85": 2.95}, "stiff_vibrations_per_cm": [1740, 4334], "bonded_neighbours_Å": {"Sn84": "H86 1.77, H81 2.13, Ge8 2.74", "H85": "H87 0.75", "H87": "H85 0.75"}, "loewdin_charges_e": {"Sn84": 0.27, "H85": 0.05, "H87": 0.04, "mean of all atoms": 0.03}, "gap_eV": {"r²SCAN+rVV10": 1.61, "HSE06-D3(BJ)": 2.0}, "dipole_e_Å": 0.07, "other_bonds_since_the_reactants": "H81–Sn84 formed"}, {"state": "the surface after the step", "is": "a minimum", "stiff_vibrations_per_cm": [1730], "bonded_neighbours_Å": {"Sn84": "H86 1.77, H81 2.08, Ge8 2.75"}, "loewdin_charges_e": {"Sn84": 0.27, "mean of all atoms": 0.03}, "gap_eV": {"r²SCAN+rVV10": 1.49, "HSE06-D3(BJ)": 1.87}, "band_edges_from_the_vacuum_eV": {"r²SCAN+rVV10": {"highest_filled": -4.94, "lowest_empty": -3.44}, "HSE06-D3(BJ)": {"highest_filled": -5.08, "lowest_empty": -3.21}}, "dipole_e_Å": 0.02, "other_bonds_since_the_reactants": "H81–Sn84 formed"}, {"state": "the leaving gas", "is": "a molecule of H₂", "lengths_Å": {"H87–H85": 0.74}, "stiff_vibrations_per_cm": [4429], "bonded_neighbours_Å": {"H85": "H87 0.74", "H87": "H85 0.74"}, "loewdin_charges_e": {"H85": 0.04, "H87": 0.04, "mean of all atoms": 0.04}, "homo_lumo_gap_eV": {"r²SCAN+rVV10": 10.91, "HSE06-D3(BJ)": 11.49}}]}, "structures": {"about": "Positions in Å of the reacting groups and the atoms that hold them, with the vacuum along +z. The slab is periodic in its plane, so two bonded atoms may be printed a cell apart. The minima and saddles are r²SCAN+rVV10's.", "the path's start": "Ge8 4.01 5.60 15.13; H81 6.01 9.01 16.45; Sn84 3.80 6.68 18.20; H85 4.38 5.00 18.17; H86 2.15 6.16 17.81; H87 4.18 6.78 16.26", "the saddle": "Ge8 3.99 5.65 15.23; H81 6.16 9.04 16.43; Sn84 4.71 6.89 17.83; H85 3.02 6.19 18.06; H86 3.92 8.42 17.41; H87 3.23 6.12 16.77", "the path's end": "Ge8 4.08 5.81 15.34; H81 5.95 8.86 16.39; Sn84 4.96 7.31 17.46; H85 3.11 5.71 19.11; H86 3.52 8.32 17.53; H87 2.77 5.65 18.44"}, "notes_on_the_results": {"doubts": ["As relaxed, the path's start differs from the surface as it was built and described: it has gained 1 Ge–H bond.", "The path's start lies 0.92 eV above the surface before the step. No path up to it was converged, so a higher saddle may lie there."]}, "run_times": ["relaxations with the learned potential PET-MAD and D3(BJ) (87 atoms): 39 s on 8 vCPUs (AMD EPYC).", "search for the step's paths with the learned potential PET-MAD and D3(BJ) (87 atoms): 1,807 s on 16 vCPUs (AMD EPYC).", "r²SCAN+rVV10 relaxation in our DFT code, with the learned potential PET-MAD choosing the steps, 2 runs (85 to 87 atoms): 68 to 96 s each on 16 vCPUs (AMD EPYC).", "r²SCAN+rVV10 single point in our DFT code, with a search for lower electronic states, 6 runs (85 to 87 atoms): 103 to 327 s each on 16 vCPUs (AMD EPYC, Intel Xeon).", "r²SCAN+rVV10 search for saddles and their ends in our DFT code, with the learned potential PET-MAD choosing the steps (87 atoms): 2,157 s on 16 vCPUs (AMD EPYC).", "r²SCAN+rVV10 relaxation of a molecule in our DFT code, with the learned potential PET-MAD choosing the steps (2 atoms): 15 s on 8 vCPUs (AMD EPYC).", "r²SCAN+rVV10 single point of a molecule in our DFT code, with a search for lower electronic states (2 atoms): 20 s on 8 vCPUs (AMD EPYC).", "rev-vdW-DF2 single point of a molecule in our DFT code, with a search for lower electronic states (2 atoms): 9 s on 8 vCPUs (AMD EPYC).", "RPBE single point of a molecule in our DFT code, with a search for lower electronic states (2 atoms): 9 s on 8 vCPUs (AMD EPYC).", "HSE06-D3(BJ) single point of a molecule in our DFT code, with a search for lower electronic states (2 atoms): 11 s on 8 vCPUs (AMD EPYC).", "ωB97M-V single point of a molecule in our DFT code, with a search for lower electronic states (2 atoms): 31 s on 8 vCPUs (AMD EPYC).", "rev-vdW-DF2 single point in our DFT code, with a search for lower electronic states (87 atoms): 74 s on 16 vCPUs (AMD EPYC).", "RPBE single point in our DFT code, with a search for lower electronic states (87 atoms): 56 s on 16 vCPUs (AMD EPYC).", "HSE06-D3(BJ) single point in our DFT code, with a search for lower electronic states (87 atoms): 24 s on one H200.", "ωB97M-V single point in our DFT code, with a search for lower electronic states (87 atoms): 51 s on one H200.", "rev-vdW-DF2 single points on 3 structures in our DFT code, with a search for lower electronic states (87 atoms): 195 s on 16 vCPUs (AMD EPYC).", "RPBE single points on 3 structures in our DFT code, with a search for lower electronic states (87 atoms): 283 s on 16 vCPUs (AMD EPYC).", "HSE06-D3(BJ) single points on 3 structures in our DFT code, with a search for lower electronic states (87 atoms): 58 s on one H200.", "ωB97M-V single points on 3 structures in our DFT code, with a search for lower electronic states (87 atoms): 162 s on one H200.", "r²SCAN+rVV10 force constants by finite differences in our DFT code, 4 runs (85 to 87 atoms): 333 to 541 s each on 16 vCPUs (AMD EPYC, Intel Xeon).", "r²SCAN+rVV10 force constants by finite differences in our DFT code (2 atoms): 29 s on 8 vCPUs (AMD EPYC).", "single points of a molecule or a capped cluster in HSE06-D3(BJ), ωB97M-V, r²SCAN+rVV10, in a triple-zeta basis, in our DFT code, 5 runs (2 to 23 atoms): 3 to 34 s each on 8 vCPUs (AMD EPYC).", "CCSD(T) of a molecule or a capped cluster in a triple-zeta basis, with MP2 in a quadruple-zeta one, in our DFT code, 4 runs (21 to 23 atoms): 100 to 180 s each on 32 vCPUs (AMD EPYC).", "CCSD(T) of a molecule or a capped cluster in a triple-zeta basis, with MP2 in a quadruple-zeta one, in our DFT code (2 atoms): 3 s on 8 vCPUs (AMD EPYC)."]}